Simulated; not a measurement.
{"formula": "SrBr2·H2O", "space_group": "Pnma", "property": "Seebeck coefficient against doping and temperature", "of": {"carriers": "holes"}, "method": {"name": "Boltzmann equation at a constant relaxation time, on r²SCAN's bands with spin–orbit coupling", "program": "The DFT code and BoltzTraP2 26.3.1", "known_error": "In our only tests with gaps over 1 eV in r²SCAN, on three oxides and TiCoSb, whose gaps reach 2.2 eV, it fell short of all 14 measured coefficients, typically by a third. Our checks add no k-points between the lines that a note describes, so a value can occasionally be off by several times what they show, above all where many bands cross near an edge, as in a supercell."}, "notes": ["Each mass is that of one parabolic band with as many holes and the same conductivity or Seebeck coefficient.", "The values without an axis are for grains of all orientations side by side.", "While one sign of carrier conducts, the coefficient depends on how the relaxation time changes with energy, and not on its length. The second set of values has scattering in proportion to the density of states, which in doped crystals missed measurements by more, nearly always falling short, and sometimes had the wrong sign.", "The highest power factor is sought among the dopings of 10¹⁷ to 10²¹ per cm³ that give the coefficient the carriers' own sign, and leave the Fermi level within 0.5 eV of the gap.", "Doping only moves the Fermi level in the static crystal's bands, which is crude at 10²¹ per cm³. Phonon drag and polarons are left out, and whether the crystal can be so doped or so heated isn't calculated.", "The remaining notes are on the crystal's structure and ground state.", "The gap in r²SCAN is typically 20 to 30% too narrow, by our tests."], "values": {"net_doping_per_cm3": [1e+18, 1e+19, 1e+20, 1e+21], "seebeck_coefficient_microvolt_per_K": {"300 K": [549, 353, 172, 57], "600 K": [661, 463, 271, 115], "900 K": [730, 532, 336, 161]}, "seebeck_coefficient_with_scattering_by_density_of_states_microvolt_per_K": {"300 K": [481, 284, 105, -1], "600 K": [581, 383, 191, 35], "900 K": [646, 448, 252, 77]}, "seebeck_coefficient_by_axis_microvolt_per_K": {"a": {"300 K": [540, 343, 160, 23], "600 K": [634, 436, 243, 79], "900 K": [700, 501, 306, 132]}, "b": {"300 K": [558, 362, 186, 85], "600 K": [690, 492, 301, 142], "900 K": [757, 559, 363, 181]}, "c": {"300 K": [568, 372, 188, 70], "600 K": [676, 478, 284, 122], "900 K": [739, 541, 345, 165]}}, "conductivity_over_relaxation_time_1e18_per_ohm_m_s": {"300 K": [0.017, 0.17, 1.5, 8.8], "600 K": [0.011, 0.11, 1.1, 7.5], "900 K": [0.008, 0.08, 0.77, 6.1]}, "conductivity_over_relaxation_time_by_axis_1e18_per_ohm_m_s": {"a": {"300 K": [0.029, 0.29, 2.5, 11], "600 K": [0.017, 0.16, 1.5, 8.5], "900 K": [0.01, 0.1, 0.96, 6.6]}, "b": {"300 K": [0.017, 0.17, 1.5, 12], "600 K": [0.013, 0.13, 1.2, 10], "900 K": [0.01, 0.1, 1.0, 9.0]}, "c": {"300 K": [0.0064, 0.063, 0.61, 4.1], "600 K": [0.0048, 0.047, 0.46, 3.5], "900 K": [0.0035, 0.035, 0.34, 2.8]}}, "fermi_level_below_the_valence_band_top_eV": {"300 K": [-0.1, -0.04, 0.03, 0.15], "600 K": [-0.28, -0.16, -0.03, 0.13], "900 K": [-0.48, -0.3, -0.12, 0.08]}, "conductivity_mass_in_electron_masses": {"300 K": [1.6, 1.6, 1.8, 3.2], "600 K": [2.5, 2.5, 2.6, 3.8], "900 K": [3.5, 3.5, 3.6, 4.6]}, "seebeck_mass_in_electron_masses": {"300 K": [1.5, 1.6, 1.6, 1.9], "600 K": [1.8, 1.8, 1.9, 2.1], "900 K": [2.1, 2.1, 2.1, 2.3]}, "highest_power_factor_over_relaxation_time_1e10_W_per_m_K2_s": {"300 K": 4.7, "600 K": 11, "900 K": 16}, "doping_at_that_power_factor_per_cm3": {"300 K": 1e+20, "600 K": 5e+20, "900 K": 9e+20}, "seebeck_coefficient_at_that_power_factor_microvolt_per_K": {"300 K": 149, "600 K": 157, "900 K": 166}, "gap_of_these_bands_eV": 4.92}, "structure": {"cell": {"a": 11.464, "b": 4.31, "c": 9.227}, "sites": [["Sr", "4c", 0.19, 0.25, 0.1141], ["O", "4c", 0.1745, 0.25, 0.6127], ["H", "4c", 0.1188, 0.25, 0.6922], ["H", "4c", 0.126, 0.25, 0.5264], ["Br", "4c", 0.3847, 0.25, 0.848], ["Br", "4c", 0.3985, 0.25, 0.3848]], "relaxed_in": "r²SCAN", "starting_structure": "a calculated one from the Materials Project"}, "ground_state": {"method": "r²SCAN", "program": "dft", "energy_above_hull_meV_per_atom": 0, "magnetic_order": "none"}, "notes_on_the_results": {"notes": ["The bands have a gap of 4.92 eV, against a gap of 5.03 eV without spin–orbit coupling.", "Within 0.3 eV of their top, the valence bands have maxima at Γ (one valley) and at Γ (one valley, 0.21 eV lower).", "The sums count the calculated bands' states within 1.2 eV of the band edges, with BoltzTraP2's limit on the Fermi function's argument (fd._FD_XMAX) set to 60. For the second set, our script finds the mean squared velocity at each energy in bins of 0.005 meV, on up to eight randomly shifted k-meshes.", "BoltzTraP2 interpolated the bands from 414 k-points that symmetry leaves distinct, and misses further points near the edges by about 2 meV. The crystal's lattice planes lie up to 11.5 Å apart, so each k-point near a band edge was put on a line of 16 across the zone, at right angles to those planes. As a check, the sums were repeated with lines of half as many, and with a Fourier series that is smoother from one line to the next, each time with other random shifts. That changes the given tables of Seebeck coefficients and conductivities by 3% or less, with a coefficient's size taken as at least 86 μV/K and at most 500."]}, "run_times": {"this_property": ["r²SCAN+SOC single point with band energies, 3 runs (24 atoms, 24 k-points): from 24 s (bands at 27 k-points) to 43 s (bands at 54 k-points) on 16 vCPUs, summing to 94 s.", "r²SCAN+SOC single point with band energies, 2 runs (24 atoms, 24 k-points, bands at 168 k-points): 3.2 to 3.8 min each on 16 vCPUs (Intel Xeon).", "BoltzTraP2, band interpolation and Boltzmann transport, 3 runs (24 atoms, 21 bands): from 29 s to 34 s (both of those: 414 irreducible k-points) on 4 vCPUs (AMD EPYC), summing to 93 s.", "BoltzTraP2, band interpolation and search for valleys (24 atoms, 21 bands, 84 irreducible k-points): 3 s on 4 vCPUs (AMD EPYC).", "Together these used 2.4 vCPU-hours."]}}